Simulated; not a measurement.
{"formula": "CoRuRh6", "space_group": "P4/mmm", "property": "plasma frequency and Fermi velocity", "method": {"name": "r²SCAN", "program": "The DFT code and BoltzTraP2 26.3.1", "known_error": "In our tests on 28 metals, its plasma frequencies missed the measured ones by 13% in the median and were mostly too high, most of all in the magnets Fe and FeSn, at 1.7 and 2.6 times the measured."}, "notes": ["BoltzTraP2 interpolated the bands from 4194 irreducible k-points. The sums over the Fermi surface are at 300 K, without spin–orbit coupling. The plasma frequency is Drude's, unscreened. All electrons are taken to have one mean free path λ, which isn't calculated. Correlations that make electrons heavier are left out.", "These are the figures of the magnetic order that is given, and can change much with that order.", "The remaining notes are on the crystal's structure and ground state.", "r²SCAN puts the magnetic metals Cr, Fe and Co too low in energy beside many of their compounds, so one that has been made can seem unstable, most of all where that element is among its competing phases.", "A non-collinear magnetic order, of which none was calculated, may be lower.", "r²SCAN can give a metal moments that are too large, or that the real one lacks, and can choose the wrong order."], "values": {"plasma_frequency_eV": 5.32, "rms_fermi_velocity_1e5_m_per_s": 3.97, "resistivity_times_mean_free_path_1e-16_ohm_m2": 7.52, "lowest_plasma_frequency_eV": 5.26, "highest_plasma_frequency_eV": 5.35, "resistivity_times_mean_free_path_along_best_axis_1e-16_ohm_m2": 7.44, "resistivity_times_mean_free_path_along_worst_axis_1e-16_ohm_m2": 7.56}, "structure": {"cell": {"a": 5.35, "c": 3.757}, "sites": [["Co", "1a", 0, 0, 0], ["Ru", "1c", 0.5, 0.5, 0], ["Rh", "2f", 0, 0.5, 0], ["Rh", "4k", 0.2498, 0.2498, 0.5]], "relaxed_in": "r²SCAN", "starting_structure": "a calculated one from the Alexandria database"}, "ground_state": {"method": "r²SCAN", "program": "dft", "energy_above_hull_meV_per_atom": 27, "magnetic_order": "antiferromagnetic"}, "notes_on_the_results": {"notes": ["The plasma frequency is 5.35 eV in the ab plane and 5.26 along c, with a root mean square of 5.32. On their own k-mesh, these sums have 0.92 states per eV and atom at the Fermi level.", "The resistivity times λ is 7.56 × 10⁻¹⁶ Ω m² in the ab plane and 7.44 along c, with a harmonic mean of 7.52."]}, "run_times": {"this_property": ["r²SCAN single point with band energies, 37 runs (16 atoms, 512 k-points, spin-polarised): from 43 s (bands at 160 k-points) to 2.8 min (bands at 280 k-points) on 16 vCPUs, summing to 41 min.", "BoltzTraP2, band interpolation and Boltzmann transport, 5 runs (16 atoms): from 8 s (32 bands, 48 irreducible k-points) to 32 s (36 bands, 1,575 irreducible k-points) on 4 vCPUs (AMD EPYC), summing to 73 s.", "BoltzTraP2, band interpolation and Boltzmann transport (16 atoms, 36 bands, 4,194 irreducible k-points): 1.8 min on 32 vCPUs (AMD EPYC).", "Together these used 12 vCPU-hours."]}}